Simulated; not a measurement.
{"formula": "CaTi(BO3)2", "space_group": "R-3", "property": "infrared spectrum", "method": {"name": "r²SCAN, from the harmonic vibrations at Γ and the Born charges", "program": "dft", "known_error": "In our tests of r²SCAN on 200 measured infrared and Raman lines of 41 crystals, half of the frequencies were within 1.6% and nine in ten within 7%, soft ones worst, but no intensity was compared with a measurement."}, "notes": ["By symmetry, the optical modes are 4Ag + 4Eg, seen in Raman spectra alone; and 5Au + 5Eu, seen in infrared spectra alone.", "Only a few kinds of bond are examined in naming a mode's motion, so it may also stretch others.", "The lines are at their harmonic, transverse frequencies. Stability away from Γ wasn't calculated. Intensities are areas, averaged over directions and for a mole of the formula as it's written. A relative one has the largest as 100, and is null where symmetry forbids the line. Brackets give the direction of the field that is absorbed. Only the main shares of the kinetic energy are given.", "The remaining notes are on the crystal's structure and ground state.", "In a wide-gap oxide of Ti, V, Nb, Ta, Mo or W, the gap in r²SCAN is typically 0 to 15% below the measured edge of absorption, by our tests."], "structure": {"cell": {"a": 4.816, "c": 15.602}, "sites": [["Ca", "3a", 0, 0, 0], ["Ti", "3b", 0, 0, 0.5], ["B", "6c", 0, 0, 0.2385], ["O", "18f", 0.0273, 0.4082, 0.9071]], "relaxed_in": "r²SCAN", "starting_structure": "a calculated one, made by putting other elements into a structure from the Materials Project or the Crystallography Open Database and relaxing it with the learned potential PET-OMat"}, "values": {"infrared_active_lines": 10, "strongest_line_cm-1": 1207, "its_intensity_km_per_mol": 7139, "total_intensity_km_per_mol": 13462, "highest_polar_longitudinal_frequency_cm-1": 1398, "lines": [{"frequency_cm-1": 178, "symmetry": "Eu (⊥ c)", "relative_intensity": 3, "raman_active": false, "kinetic_energy": "Ca 61%, O 31%"}, {"frequency_cm-1": 197, "symmetry": "Au (∥ c)", "relative_intensity": 5, "raman_active": false, "kinetic_energy": "Ca 51%, O 46%"}, {"frequency_cm-1": 213, "symmetry": "Eg", "relative_intensity": null, "raman_active": true, "kinetic_energy": "O 89%", "motion": "shifts BO₃ groups"}, {"frequency_cm-1": 274, "symmetry": "Eu (⊥ c)", "relative_intensity": 2, "raman_active": false, "kinetic_energy": "O 61%, Ti 23%, Ca 16%", "motion": "turns BO₃ groups"}, {"frequency_cm-1": 287, "symmetry": "Ag", "relative_intensity": null, "raman_active": true, "kinetic_energy": "O 91%", "motion": "turns BO₃ groups"}, {"frequency_cm-1": 306, "symmetry": "Au (∥ c)", "relative_intensity": 2, "raman_active": false, "kinetic_energy": "O 67%, Ca 26%", "motion": "turns BO₃ groups"}, {"frequency_cm-1": 324, "symmetry": "Eu (⊥ c)", "relative_intensity": 53, "raman_active": false, "kinetic_energy": "O 50%, Ti 44%", "motion": "stretches Ti–O"}, {"frequency_cm-1": 394, "symmetry": "Eg", "relative_intensity": null, "raman_active": true, "kinetic_energy": "O 95%", "motion": "turns BO₃ groups"}, {"frequency_cm-1": 417, "symmetry": "Au (∥ c)", "relative_intensity": 6, "raman_active": false, "kinetic_energy": "Ti 68%, O 19%", "motion": "stretches Ti–O"}, {"frequency_cm-1": 448, "symmetry": "Ag", "relative_intensity": null, "raman_active": true, "kinetic_energy": "O 74%, B 26%", "motion": "shifts BO₃ groups"}, {"frequency_cm-1": 621, "symmetry": "Eu (⊥ c)", "relative_intensity": 7, "raman_active": false, "kinetic_energy": "O 89%", "motion": "bends BO₃ groups"}, {"frequency_cm-1": 633, "symmetry": "Eg", "relative_intensity": null, "raman_active": true, "kinetic_energy": "O 90%", "motion": "bends BO₃ groups"}, {"frequency_cm-1": 705, "symmetry": "Au (∥ c)", "relative_intensity": 8, "raman_active": false, "kinetic_energy": "B 76%, O 23%", "motion": "bends BO₃ groups"}, {"frequency_cm-1": 735, "symmetry": "Ag", "relative_intensity": null, "raman_active": true, "kinetic_energy": "B 64%, O 36%", "motion": "bends BO₃ groups"}, {"frequency_cm-1": 964, "symmetry": "Au (∥ c)", "relative_intensity": 2, "raman_active": false, "kinetic_energy": "O 99%", "motion": "stretches B–O symmetrically"}, {"frequency_cm-1": 983, "symmetry": "Ag", "relative_intensity": null, "raman_active": true, "kinetic_energy": "O 100%", "motion": "stretches B–O symmetrically"}, {"frequency_cm-1": 1207, "symmetry": "Eu (⊥ c)", "relative_intensity": 100, "raman_active": false, "kinetic_energy": "B 76%, O 23%", "motion": "stretches B–O antisymmetrically"}, {"frequency_cm-1": 1226, "symmetry": "Eg", "relative_intensity": null, "raman_active": true, "kinetic_energy": "B 75%, O 25%", "motion": "stretches B–O antisymmetrically"}]}, "ground_state": {"method": "r²SCAN", "program": "dft", "energy_above_hull_meV_per_atom": 7, "magnetic_order": "none"}, "notes_on_the_results": {"notes": ["The Born charges, as means over directions and each element's atoms, are 2.65 for Ca, 5.32 for Ti, 2.58 for B and −2.19 for O. A line's dipole needn't follow from the mean Born charges, since their principal values run from 0.77 to 3.49 for B and from −3.62 to −1.06 for O."]}, "run_times": {"this_property": ["r²SCAN DFPT Γ-point phonons, permittivity and Born charges with their ground state (10 atoms, 98 k-points, further k-points of its own for the field's response): 13 s on 16 vCPUs (AMD EPYC)."]}}